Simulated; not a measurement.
{"formula": "C4H4O3N2", "space_group": "P-1", "property": "Bader charges", "method": {"name": "r²SCAN+rVV10, with Bader's analysis of the density", "program": "our DFT code", "known_error": "In our tests on over 100 crystals, our DFT code's and VASP's mean charges of an element differed by 0.01 e in the median, and by about 0.3 e at most, in perchlorates, where our DFT code's match a calculation with all the electrons."}, "notes": ["Sites are numbered by element in the order of the structure's list, and are given only where an element's atoms differ by 0.05 e or more.", "A Bader charge is not an oxidation state: in a salt it's usually smaller, and in an alloy it also counts how the atoms share the space.", "Our own script averages the atoms' charges, and gives any maximum of the density on a bond between two like atoms of a non-metal or metalloid to those atoms.", "The remaining notes are on the crystal's structure and ground state.", "In a crystal of molecules, the gap in r²SCAN+rVV10 was typically 35 to 45% narrower than by G₀W₀ in our tests."], "values": {"mean_charges_e": {"C": 1.13, "H": 0.47, "O": -1.24, "N": -1.35}, "charges_of_unlike_sites_e": {"C1": 0.46, "C2": 1.45, "C3": 0.64, "C4": 1.99, "H1": 0.16, "H2": 0.54, "H3": 0.54, "H4": 0.64, "O1": -1.25, "O2": -1.2, "O3": -1.27}, "mean_basin_volumes_Å3": {"C": 6.5, "H": 2.8, "O": 16.2, "N": 13.2}}, "structure": {"cell": {"a": 4.482, "b": 7.031, "c": 7.173, "alpha": 88.12, "beta": 83.51, "gamma": 86.02}, "sites": [["C", "2i", 0.0495, 0.0615, 0.2032], ["C", "2i", 0.072, 0.4031, 0.2054], ["C", "2i", 0.182, 0.2199, 0.1319], ["C", "2i", 0.3181, 0.7567, 0.5954], ["H", "2i", 0.1265, 0.9191, 0.1596], ["H", "2i", 0.2738, 0.4688, 0.6146], ["H", "2i", 0.2953, 0.0468, 0.6146], ["H", "2i", 0.4946, 0.3345, 0.9662], ["O", "2i", 0.1898, 0.5541, 0.159], ["O", "2i", 0.4149, 0.2095, -0.0033], ["O", "2i", 0.4538, 0.2545, 0.5222], ["N", "2i", 0.1793, 0.5983, 0.6644], ["N", "2i", 0.1939, 0.9244, 0.663]], "relaxed_in": "r²SCAN+rVV10", "starting_structure": "a measured one from the Crystallography Open Database"}, "ground_state": {"method": "r²SCAN+rVV10", "program": "our DFT code", "energy_above_hull_meV_per_atom": 127, "magnetic_order": "none"}, "notes_on_the_results": {"notes": ["The remaining notes are on the crystal's structure and ground state.", "Its volume ends 5% smaller than in the measured structure from which it began. The calculation leaves out thermal and zero-point expansion.", "Another structure of this formula, a measured one (COD 4505326) in space group P2_1/c, made of separate C₄H₄O₃N₂ molecules whose atoms are bonded differently, lies 24 meV per atom below the crystal."]}, "run_times": {"this_property": ["Our DFT code, r²SCAN+rVV10 single point with Bader charges (26 atoms, 192 k-points): 16 s on 16 vCPUs (AMD EPYC)."]}}